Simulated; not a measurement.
{"material": "amorphous Al₀.₉Hf₀.₁O₁.₅₅ on GaAs", "family": "amorphous insulators on silicon, germanium and other cubic channels", "design": {"channel": "GaAs", "host": "Al", "guest": "Hf", "share": 0.1, "nitrogen": 0}, "what": "one periodic stack of amorphous Al₀.₉Hf₀.₁O₁.₅₅ and GaAs(001), with two interfaces", "formula": "Al54Ga48Hf6As40O105", "method": "A stack is periodic, with two abrupt interfaces on GaAs(001), and has no native oxide, interlayer, hydrogen or fixed charge. Both of the channel's faces end in Ga. The insulator has just enough extra anions to take the electrons of the faces' cut bonds. The insulator was melted and quenched between the faces by the learned potential PET-MAD, with every mass set to 25 u, under restraints that keep the channel whole, its back bonds free of anions, the anions apart and the film unpolarised. Then r²SCAN relaxed it for up to about eight steps at one k-point, with the channel's inner planes held, and lined up the two sides by the potentials at their atoms. The insulator's edges are medians over 6 cells of the glass alone, which PET-MAD quenched and r²SCAN relaxed. They are from PBE0 with 1/ε∞ of exact exchange, in one snapshot of PET-MAD's zero-point and 300 K vibrations. The channel's edges are HSE06's at r²SCAN's lattice, with the valence edge raised as spin–orbit coupling raises r²SCAN's. The code is our DFT code, but for the channel's lattice and spin–orbit shift and the glass's ε∞, which are VASP's.", "check_against_measurements": {"summary": "This method failed its check, against internal photoemission from one group on 12 channels and photoemission from seven groups on silicon. Between channels, a change in the insulator's conduction edge over the channel's valence edge was 0.68 eV off (root mean square), where 0.5 was allowed and predicting no change gives 0.70. A change of insulator was 0.69 eV off for electrons, against 0.64, and 0.87 for holes, against 0.92. Without silica, both were about twice as far off as predicting no change. Against internal photoemission, the conduction edges of insulators other than silica lay 0.5 eV too low on silicon, on average, and 0.5 eV too high on germanium. Barriers for holes were 0.7 eV too high on average, and Al₂O₃'s and HfO₂'s on silicon 0.9 to 2.3 eV too high. Nine of the alloy channels weren't compared, SiGe among them. The channel's gap, which the barrier for electrons subtracts, is unchecked, as are the density, the permittivity and the bonds.", "properties": {}}, "caveats": ["The potential feels no long-range field, and it sets where the ions near the interface end up, and so the interface's dipole. Melting eight pairs again in r²SCAN moved their mean barriers by up to 0.7 eV, and the standard errors leave that out.", "A stack has a gap if r²SCAN gives it over 0.3 eV at its one k-point. The others are averaged in, and the mean is unsound if they are the majority.", "By our own rule, a cell is partly crystallised if its cations' strongest Bragg peak is over half a perfect crystal's. Glassy ones have 0.15 to 0.4 of it, and some lie between.", "The hybrid's gaps of these glasses can miss those of real films by about 2 eV either way. Silica's is 9.9 eV against a measured 8.9 (Afanas'ev and Stesmans, 2000)."], "against_photoemission": "This very pair wasn't compared. In the check's Al₂O₃ on GaAs, the insulator's conduction edge over the channel's valence edge is 0.12 eV below one group's measured value, and the barrier for holes is 1.19 eV above what follows from that group's gap of the insulator. This design may miss by another amount.", "this_stack": {"electron_barrier_ev": 2.86, "hole_barrier_ev": 3.015, "r2scan_gap_at_one_k_point_ev": 1.885}, "mean_of_all_stacks": {"electron_barrier_ev": 2.441, "hole_barrier_ev": 3.434, "percent_with_a_gap": 100.0}, "partly_crystallised": false, "strongest_bragg_peak_of_the_cations": 0.17, "mean_atom_of_the_channel_faces": {"bonds_to_insulator_anions": 1.938, "bonds_to_insulator_cations": 0.188, "bonds_along_the_face": 0.0, "share_with_under_four_bonds": 0.062}, "largest_force_left_ev_angstrom": 0.094, "quench_ps": 13.8, "structure_from_learned_potential": {"lattice_angstrom": [[11.336, 0.0, 0.0], [0.0, 11.336, 0.0], [0.0, 0.0, 30.952]], "sites_fractional": [["Ga", 0.9896, 0.9887, 0.4589], ["Ga", 0.2742, 0.2893, 0.461], ["Ga", 0.0284, 0.5375, 0.4532], ["Ga", 0.2393, 0.7359, 0.4522], ["Ga", 0.5373, 0.0236, 0.459], ["Ga", 0.7505, 0.2253, 0.464], ["Ga", 0.4888, 0.4825, 0.4504], ["Ga", 0.787, 0.7859, 0.4597], ["As", 0.136, 0.3879, 0.4109], ["As", 0.384, 0.135, 0.4176], ["As", 0.1292, 0.8819, 0.4122], ["As", 0.381, 0.6279, 0.4084], ["As", 0.6393, 0.3679, 0.4148], ["As", 0.8799, 0.1244, 0.412], ["As", 0.6415, 0.885, 0.4119], ["As", 0.8822, 0.641, 0.4119], ["Ga", 0.0061, 0.2557, 0.3675], ["Ga", 0.2579, 0.0091, 0.3684], ["Ga", 0.0062, 0.7587, 0.3649], ["Ga", 0.2553, 0.5055, 0.3634], ["Ga", 0.5048, 0.2515, 0.3674], ["Ga", 0.7578, 0.0056, 0.3642], ["Ga", 0.5087, 0.7579, 0.3664], ["Ga", 0.7546, 0.5039, 0.368], ["As", 0.125, 0.125, 0.3205], ["As", 0.375, 0.375, 0.3205], ["As", 0.125, 0.625, 0.3205], ["As", 0.375, 0.875, 0.3205], ["As", 0.625, 0.125, 0.3205], ["As", 0.875, 0.375, 0.3205], ["As", 0.625, 0.625, 0.3205], ["As", 0.875, 0.875, 0.3205], ["Ga", 0.0, 0.0, 0.2747], ["Ga", 0.25, 0.25, 0.2747], ["Ga", 0.0, 0.5, 0.2747], ["Ga", 0.25, 0.75, 0.2747], ["Ga", 0.5, 0.0, 0.2747], ["Ga", 0.75, 0.25, 0.2747], ["Ga", 0.5, 0.5, 0.2747], ["Ga", 0.75, 0.75, 0.2747], ["As", 0.125, 0.375, 0.2289], ["As", 0.375, 0.125, 0.2289], ["As", 0.125, 0.875, 0.2289], ["As", 0.375, 0.625, 0.2289], ["As", 0.625, 0.375, 0.2289], ["As", 0.875, 0.125, 0.2289], ["As", 0.625, 0.875, 0.2289], ["As", 0.875, 0.625, 0.2289], ["Ga", 0.0, 0.25, 0.1831], ["Ga", 0.25, 0.0, 0.1831], ["Ga", 0.0, 0.75, 0.1831], ["Ga", 0.25, 0.5, 0.1831], ["Ga", 0.5, 0.25, 0.1831], ["Ga", 0.75, 0.0, 0.1831], ["Ga", 0.5, 0.75, 0.1831], ["Ga", 0.75, 0.5, 0.1831], ["As", 0.125, 0.125, 0.1373], ["As", 0.375, 0.375, 0.1373], ["As", 0.125, 0.625, 0.1373], ["As", 0.375, 0.875, 0.1373], ["As", 0.625, 0.125, 0.1373], ["As", 0.875, 0.375, 0.1373], ["As", 0.625, 0.625, 0.1373], ["As", 0.875, 0.875, 0.1373], ["Ga", 0.9993, 0.0043, 0.0902], ["Ga", 0.255, 0.2475, 0.091], ["Ga", 0.9992, 0.4999, 0.091], ["Ga", 0.2487, 0.7541, 0.0899], ["Ga", 0.4947, 0.9993, 0.0902], ["Ga", 0.7518, 0.2548, 0.0916], ["Ga", 0.4982, 0.4997, 0.0908], ["Ga", 0.749, 0.7522, 0.0932], ["As", 0.1256, 0.369, 0.047], ["As", 0.3729, 0.1244, 0.0396], ["As", 0.1257, 0.8843, 0.0411], ["As", 0.3784, 0.6298, 0.0447], ["As", 0.6305, 0.3809, 0.0434], ["As", 0.8824, 0.1415, 0.046], ["As", 0.6199, 0.8686, 0.0481], ["As", 0.8737, 0.6337, 0.0449], ["Ga", 0.0157, 0.2514, 0.9931], ["Ga", 0.2218, 0.0277, 0.9901], ["Ga", 0.965, 0.7891, 0.0012], ["Ga", 0.2314, 0.5161, 0.0078], ["Ga", 0.5328, 0.2288, 0.0009], ["Ga", 0.7421, 0.0114, 0.0126], ["Ga", 0.5119, 0.7404, 0.9956], ["Ga", 0.7295, 0.5359, 0.9993], ["O", 0.6226, 0.1365, 0.4926], ["Al", 0.998, 0.7449, 0.7056], ["Al", 0.5574, 0.0127, 0.6635], ["O", 0.2704, 0.9794, 0.7384], ["O", 0.6093, 0.9529, 0.8391], ["O", 0.9566, 0.3619, 0.9595], ["Al", 0.585, 0.6205, 0.685], ["O", 0.0661, 0.3633, 0.7291], ["O", 0.4577, 0.1489, 0.5814], ["O", 0.2181, 0.1905, 0.7277], ["O", 0.7895, 0.5353, 0.9431], ["O", 0.6761, 0.2657, 0.5634], ["O", 0.1226, 0.7713, 0.7411], ["Al", 0.1833, 0.0951, 0.5242], ["Al", 0.4848, 0.3779, 0.9048], ["Al", 0.0189, 0.9667, 0.6555], ["Al", 0.1976, 0.6433, 0.5375], ["Al", 0.243, 0.3341, 0.7555], ["O", 0.3009, 0.025, 0.4999], ["Al", 0.8213, 0.2176, 0.5573], ["Al", 0.1622, 0.1797, 0.6243], ["O", 0.2431, 0.807, 0.8067], ["O", 0.5551, 0.7366, 0.5638], ["Al", 0.0091, 0.9595, 0.8494], ["O", 0.0434, 0.03, 0.514], ["O", 0.8696, 0.2392, 0.5045], ["Al", 0.3548, 0.0361, 0.6006], ["Al", 0.7508, 0.9828, 0.6134], ["O", 0.4186, 0.8205, 0.8741], ["Al", 0.4985, 0.3055, 0.8043], ["O", 0.0464, 0.6148, 0.8013], ["O", 0.211, 0.7262, 0.5889], ["O", 0.6454, 0.7477, 0.713], ["O", 0.6418, 0.1086, 0.9794], ["Al", 0.6043, 0.1278, 0.9239], ["O", 0.2547, 0.2019, 0.8965], ["Hf", 0.3872, 0.5571, 0.7602], ["O", 0.3572, 0.3735, 0.5797], ["O", 0.8382, 0.4759, 0.7434], ["O", 0.5565, 0.4907, 0.5735], ["O", 0.1495, 0.0342, 0.8523], ["Hf", 0.9037, 0.0025, 0.759], ["O", 0.8557, 0.9135, 0.9873], ["Al", 0.9364, 0.3263, 0.6359], ["O", 0.0173, 0.5873, 0.7161], ["Al", 0.249, 0.5374, 0.9099], ["Hf", 0.3976, 0.719, 0.5968], ["Al", 0.7171, 0.3344, 0.8553], ["O", 0.8075, 0.2695, 0.8053], ["O", 0.704, 0.5319, 0.6619], ["O", 0.2382, 0.4848, 0.7337], ["O", 0.994, 0.0019, 0.9059], ["Hf", 0.0348, 0.3563, 0.5325], ["Al", 0.7715, 0.8296, 0.6863], ["O", 0.0656, 0.811, 0.6599], ["Al", 0.6291, 0.1356, 0.7434], ["Al", 0.9922, 0.4924, 0.762], ["Al", 0.2659, 0.8256, 0.7486], ["O", 0.9926, 0.7067, 0.5638], ["Al", 0.3905, 0.917, 0.9195], ["O", 0.6825, 0.1801, 0.8766], ["O", 0.0218, 0.8013, 0.8533], ["O", 0.5524, 0.1616, 0.7913], ["O", 0.0302, 0.9321, 0.5934], ["Al", 0.3817, 0.1454, 0.8723], ["O", 0.3867, 0.7358, 0.7366], ["O", 0.3863, 0.4827, 0.9205], ["O", 0.0406, 0.226, 0.8697], ["O", 0.0544, 0.9363, 0.7916], ["Al", 0.0535, 0.7126, 0.8989], ["Al", 0.4241, 0.2746, 0.6159], ["O", 0.7838, 0.3065, 0.6464], ["Al", 0.8533, 0.5465, 0.6871], ["O", 0.1792, 0.4454, 0.8699], ["Al", 0.8421, 0.7043, 0.5597], ["Al", 0.6542, 0.236, 0.669], ["O", 0.9899, 0.5695, 0.8924], ["O", 0.5185, 0.9045, 0.5013], ["O", 0.249, 0.9822, 0.9325], ["O", 0.0364, 0.2283, 0.6593], ["O", 0.7423, 0.0374, 0.7442], ["Al", 0.0863, 0.7725, 0.7987], ["O", 0.0003, 0.0537, 0.708], ["O", 0.1624, 0.2428, 0.503], ["O", 0.4743, 0.6619, 0.6475], ["O", 0.1703, 0.5579, 0.9579], ["O", 0.9607, 0.4648, 0.6566], ["Al", 0.288, 0.0756, 0.6896], ["O", 0.8598, 0.6986, 0.6748], ["O", 0.5155, 0.9468, 0.7529], ["O", 0.3562, 0.5914, 0.8218], ["Al", 0.6573, 0.5828, 0.9156], ["O", 0.8532, 0.38, 0.8742], ["O", 0.5329, 0.5402, 0.7286], ["Hf", 0.6902, 0.4278, 0.608], ["O", 0.2852, 0.7752, 0.5072], ["O", 0.3844, 0.3914, 0.4874], ["Al", 0.5022, 0.0147, 0.8024], ["Al", 0.1774, 0.2936, 0.8602], ["Al", 0.0551, 0.5149, 0.8448], ["O", 0.9732, 0.7838, 0.9401], ["O", 0.7975, 0.8529, 0.5717], ["O", 0.7609, 0.575, 0.5709], ["O", 0.8511, 0.0756, 0.5748], ["O", 0.8602, 0.9421, 0.6539], ["O", 0.4009, 0.9975, 0.6546], ["Al", 0.5357, 0.7938, 0.7506], ["O", 0.111, 0.1379, 0.9663], ["Al", 0.883, 0.923, 0.9317], ["O", 0.6502, 0.8922, 0.6513], ["Al", 0.6377, 0.8559, 0.5419], ["Al", 0.1286, 0.0949, 0.9074], ["O", 0.348, 0.592, 0.5533], ["O", 0.31, 0.2084, 0.6472], ["Hf", 0.192, 0.0734, 0.7909], ["O", 0.364, 0.0615, 0.8236], ["Al", 0.1144, 0.4812, 0.6892], ["O", 0.5446, 0.7402, 0.8022], ["Al", 0.4308, 0.4658, 0.5391], ["O", 0.4719, 0.0524, 0.9057], ["O", 0.8884, 0.8407, 0.7331], ["O", 0.4347, 0.847, 0.9651], ["Al", 0.3186, 0.7244, 0.846], ["Al", 0.571, 0.797, 0.8523], ["O", 0.0103, 0.4034, 0.8094], ["O", 0.8669, 0.0136, 0.829], ["Al", 0.7421, 0.3662, 0.7659], ["O", 0.6026, 0.6195, 0.971], ["O", 0.5548, 0.33, 0.6391], ["O", 0.7241, 0.7269, 0.5118], ["O", 0.6897, 0.2739, 0.7252], ["O", 0.3943, 0.3664, 0.7705], ["O", 0.5395, 0.1363, 0.6979], ["O", 0.4496, 0.2842, 0.8588], ["Al", 0.0541, 0.2028, 0.7178], ["O", 0.8815, 0.8959, 0.4905], ["O", 0.6303, 0.3878, 0.8072], ["Al", 0.5921, 0.1366, 0.5527], ["O", 0.2067, 0.4904, 0.6456], ["O", 0.9526, 0.4674, 0.4968], ["O", 0.2088, 0.68, 0.8865], ["O", 0.5205, 0.2618, 0.9417], ["O", 0.0151, 0.1649, 0.7773], ["O", 0.1429, 0.4939, 0.5506], ["O", 0.2219, 0.0959, 0.5786], ["O", 0.6218, 0.4408, 0.8916], ["O", 0.2163, 0.2562, 0.8066], ["O", 0.1398, 0.6311, 0.4811], ["Al", 0.6264, 0.6093, 0.541], ["Al", 0.9304, 0.9563, 0.5497], ["Al", 0.9046, 0.4516, 0.9197], ["O", 0.6503, 0.7093, 0.8866], ["Al", 0.0743, 0.7848, 0.6034], ["Al", 0.2165, 0.4296, 0.5958], ["O", 0.5403, 0.5484, 0.4998], ["O", 0.1654, 0.0402, 0.6548], ["O", 0.9046, 0.335, 0.5792], ["O", 0.3817, 0.8973, 0.5765], ["Al", 0.3685, 0.8999, 0.5192], ["O", 0.6665, 0.1063, 0.6361], ["Al", 0.954, 0.2616, 0.8234], ["O", 0.7498, 0.9773, 0.9108], ["O", 0.1243, 0.3028, 0.5908], ["O", 0.6359, 0.9941, 0.5666], ["Al", 0.7353, 0.0337, 0.8584]]}, "structure_after_r2scan": {"lattice_angstrom": [[11.336, 0.0, 0.0], [0.0, 11.336, 0.0], [0.0, 0.0, 30.952]], "sites_fractional": [["Ga", 0.9782, 0.9807, 0.4603], ["Ga", 0.2623, 0.2784, 0.4614], ["Ga", 0.019, 0.5273, 0.4535], ["Ga", 0.2291, 0.7271, 0.4534], ["Ga", 0.526, 0.0128, 0.4595], ["Ga", 0.7384, 0.2146, 0.4652], ["Ga", 0.4778, 0.4728, 0.4508], ["Ga", 0.7758, 0.7762, 0.4607], ["As", 0.1299, 0.3815, 0.4108], ["As", 0.3767, 0.1282, 0.4179], ["As", 0.1222, 0.8768, 0.4135], ["As", 0.3745, 0.6231, 0.4095], ["As", 0.6322, 0.3619, 0.4156], ["As", 0.8733, 0.1193, 0.413], ["As", 0.6348, 0.8788, 0.4121], ["As", 0.8757, 0.6357, 0.4123], ["Ga", 0.001, 0.2507, 0.3678], ["Ga", 0.2527, 0.0039, 0.3688], ["Ga", 0.0015, 0.7542, 0.3655], ["Ga", 0.251, 0.5012, 0.3639], ["Ga", 0.4996, 0.2463, 0.3678], ["Ga", 0.7532, 0.0007, 0.3647], ["Ga", 0.5035, 0.7525, 0.3668], ["Ga", 0.7496, 0.4991, 0.3685], ["As", 0.125, 0.125, 0.3205], ["As", 0.375, 0.375, 0.3205], ["As", 0.125, 0.625, 0.3205], ["As", 0.375, 0.875, 0.3205], ["As", 0.625, 0.125, 0.3205], ["As", 0.875, 0.375, 0.3205], ["As", 0.625, 0.625, 0.3205], ["As", 0.875, 0.875, 0.3205], ["Ga", 0.0, 0.0, 0.2747], ["Ga", 0.25, 0.25, 0.2747], ["Ga", 0.0, 0.5, 0.2747], ["Ga", 0.25, 0.75, 0.2747], ["Ga", 0.5, 0.0, 0.2747], ["Ga", 0.75, 0.25, 0.2747], ["Ga", 0.5, 0.5, 0.2747], ["Ga", 0.75, 0.75, 0.2747], ["As", 0.125, 0.375, 0.2289], ["As", 0.375, 0.125, 0.2289], ["As", 0.125, 0.875, 0.2289], ["As", 0.375, 0.625, 0.2289], ["As", 0.625, 0.375, 0.2289], ["As", 0.875, 0.125, 0.2289], ["As", 0.625, 0.875, 0.2289], ["As", 0.875, 0.625, 0.2289], ["Ga", 0.0, 0.25, 0.1831], ["Ga", 0.25, 0.0, 0.1831], ["Ga", 0.0, 0.75, 0.1831], ["Ga", 0.25, 0.5, 0.1831], ["Ga", 0.5, 0.25, 0.1831], ["Ga", 0.75, 0.0, 0.1831], ["Ga", 0.5, 0.75, 0.1831], ["Ga", 0.75, 0.5, 0.1831], ["As", 0.125, 0.125, 0.1373], ["As", 0.375, 0.375, 0.1373], ["As", 0.125, 0.625, 0.1373], ["As", 0.375, 0.875, 0.1373], ["As", 0.625, 0.125, 0.1373], ["As", 0.875, 0.375, 0.1373], ["As", 0.625, 0.625, 0.1373], ["As", 0.875, 0.875, 0.1373], ["Ga", 0.9993, 0.0028, 0.0905], ["Ga", 0.2549, 0.2461, 0.0909], ["Ga", 0.0003, 0.4976, 0.0907], ["Ga", 0.2474, 0.7533, 0.0901], ["Ga", 0.4931, 0.9988, 0.0901], ["Ga", 0.7509, 0.2546, 0.0917], ["Ga", 0.4982, 0.4982, 0.0911], ["Ga", 0.7491, 0.7507, 0.0932], ["As", 0.1228, 0.363, 0.0464], ["As", 0.3673, 0.1186, 0.0395], ["As", 0.121, 0.8789, 0.0411], ["As", 0.3741, 0.6252, 0.0456], ["As", 0.6256, 0.3755, 0.0436], ["As", 0.8791, 0.137, 0.0467], ["As", 0.6153, 0.8631, 0.0488], ["As", 0.8699, 0.6279, 0.0451], ["Ga", 0.01, 0.2426, 0.9934], ["Ga", 0.2146, 0.0194, 0.9897], ["Ga", 0.9586, 0.7835, 0.0016], ["Ga", 0.2291, 0.5105, 0.0075], ["Ga", 0.5277, 0.221, 0.0013], ["Ga", 0.7378, 0.006, 0.0143], ["Ga", 0.5055, 0.7345, 0.9968], ["Ga", 0.7216, 0.5312, 0.0005], ["O", 0.6104, 0.1251, 0.4932], ["Al", 0.9829, 0.7271, 0.7062], ["Al", 0.5429, 0.9961, 0.6661], ["O", 0.2537, 0.9615, 0.7392], ["O", 0.5966, 0.9382, 0.8397], ["O", 0.9491, 0.3535, 0.9606], ["Al", 0.5686, 0.6018, 0.6854], ["O", 0.0485, 0.345, 0.7296], ["O", 0.4431, 0.1347, 0.582], ["O", 0.2039, 0.1733, 0.7282], ["O", 0.7781, 0.5259, 0.9446], ["O", 0.6615, 0.2506, 0.564], ["O", 0.1065, 0.7542, 0.742], ["Al", 0.1715, 0.0828, 0.5247], ["Al", 0.4714, 0.3637, 0.9064], ["Al", 0.0025, 0.9502, 0.6561], ["Al", 0.1853, 0.6282, 0.5382], ["Al", 0.2297, 0.3158, 0.7563], ["O", 0.2887, 0.0131, 0.5], ["Al", 0.8069, 0.2036, 0.5588], ["Al", 0.1471, 0.1623, 0.6247], ["O", 0.2288, 0.7902, 0.8074], ["O", 0.5413, 0.7224, 0.5641], ["Al", 0.9955, 0.9437, 0.8501], ["O", 0.0303, 0.0192, 0.5157], ["O", 0.8572, 0.2258, 0.506], ["Al", 0.3413, 0.0221, 0.6021], ["Al", 0.7343, 0.9669, 0.6144], ["O", 0.406, 0.8049, 0.8749], ["Al", 0.4854, 0.2899, 0.806], ["O", 0.03, 0.5984, 0.8025], ["O", 0.1963, 0.711, 0.5895], ["O", 0.6292, 0.7287, 0.7136], ["O", 0.6363, 0.1009, 0.9812], ["Al", 0.5977, 0.111, 0.9252], ["O", 0.2411, 0.1866, 0.8965], ["Hf", 0.3716, 0.5376, 0.761], ["O", 0.3417, 0.3581, 0.5797], ["O", 0.8233, 0.462, 0.7448], ["O", 0.5425, 0.4743, 0.5742], ["O", 0.1359, 0.0172, 0.853], ["Hf", 0.8893, 0.9839, 0.7596], ["O", 0.8502, 0.9081, 0.9885], ["Al", 0.9205, 0.3092, 0.6366], ["O", 0.0031, 0.5699, 0.7169], ["Al", 0.2331, 0.5226, 0.9111], ["Hf", 0.3839, 0.7049, 0.5969], ["Al", 0.705, 0.3214, 0.8565], ["O", 0.7952, 0.2567, 0.8066], ["O", 0.6886, 0.5141, 0.6628], ["O", 0.2221, 0.4658, 0.7349], ["O", 0.98, 0.9891, 0.9065], ["Hf", 0.0179, 0.3407, 0.532], ["Al", 0.7558, 0.8108, 0.6866], ["O", 0.0499, 0.7944, 0.6605], ["Al", 0.6174, 0.1243, 0.7449], ["Al", 0.978, 0.4762, 0.763], ["Al", 0.2503, 0.8072, 0.7493], ["O", 0.9769, 0.6928, 0.5642], ["Al", 0.3801, 0.9037, 0.9199], ["O", 0.6703, 0.1679, 0.877], ["O", 0.0081, 0.786, 0.8544], ["O", 0.5383, 0.1461, 0.7925], ["O", 0.0149, 0.917, 0.5943], ["Al", 0.3702, 0.1309, 0.8736], ["O", 0.3708, 0.7166, 0.7377], ["O", 0.3669, 0.4613, 0.9241], ["O", 0.0262, 0.2104, 0.8699], ["O", 0.0397, 0.919, 0.7924], ["Al", 0.0413, 0.6993, 0.9001], ["Al", 0.409, 0.2602, 0.6164], ["O", 0.7684, 0.2876, 0.6464], ["Al", 0.8372, 0.5293, 0.6883], ["O", 0.1622, 0.4297, 0.8717], ["Al", 0.8266, 0.691, 0.5603], ["Al", 0.6382, 0.2203, 0.6698], ["O", 0.9776, 0.557, 0.8938], ["O", 0.506, 0.8919, 0.5011], ["O", 0.2383, 0.9683, 0.9329], ["O", 0.0222, 0.2117, 0.6595], ["O", 0.7275, 0.0234, 0.7471], ["Al", 0.0713, 0.7556, 0.7997], ["O", 0.9831, 0.0374, 0.7084], ["O", 0.149, 0.2296, 0.5025], ["O", 0.4592, 0.6443, 0.6474], ["O", 0.1592, 0.5549, 0.9595], ["O", 0.9439, 0.4469, 0.658], ["Al", 0.2723, 0.0576, 0.6905], ["O", 0.8449, 0.6807, 0.6754], ["O", 0.4979, 0.9277, 0.7538], ["O", 0.3433, 0.5749, 0.8228], ["Al", 0.6455, 0.5717, 0.9169], ["O", 0.8377, 0.3721, 0.8761], ["O", 0.5166, 0.5215, 0.729], ["Hf", 0.6767, 0.4116, 0.6083], ["O", 0.2746, 0.7629, 0.5086], ["O", 0.3728, 0.3801, 0.4872], ["Al", 0.4885, 0.9983, 0.8029], ["Al", 0.1631, 0.2785, 0.8606], ["Al", 0.0377, 0.4982, 0.846], ["O", 0.9607, 0.773, 0.9409], ["O", 0.7824, 0.8393, 0.5723], ["O", 0.7462, 0.5616, 0.5719], ["O", 0.8363, 0.0617, 0.5761], ["O", 0.844, 0.9248, 0.6546], ["O", 0.3868, 0.9822, 0.6562], ["Al", 0.52, 0.7752, 0.7514], ["O", 0.1015, 0.1265, 0.9665], ["Al", 0.8687, 0.9124, 0.9324], ["O", 0.6344, 0.8755, 0.6525], ["Al", 0.6234, 0.842, 0.5421], ["Al", 0.115, 0.0812, 0.9073], ["O", 0.3347, 0.5773, 0.5535], ["O", 0.2951, 0.1914, 0.6472], ["Hf", 0.1795, 0.0557, 0.7919], ["O", 0.3512, 0.046, 0.825], ["Al", 0.0963, 0.4614, 0.6898], ["O", 0.533, 0.7241, 0.8032], ["Al", 0.4171, 0.4508, 0.5396], ["O", 0.4615, 0.0391, 0.907], ["O", 0.8725, 0.8229, 0.7336], ["O", 0.4277, 0.8396, 0.9662], ["Al", 0.3059, 0.7085, 0.8465], ["Al", 0.5584, 0.7825, 0.8529], ["O", 0.997, 0.3863, 0.8102], ["O", 0.8532, 0.9977, 0.8303], ["Al", 0.7276, 0.3529, 0.7673], ["O", 0.593, 0.6111, 0.9727], ["O", 0.5396, 0.3146, 0.6398], ["O", 0.7116, 0.7137, 0.5121], ["O", 0.677, 0.261, 0.7261], ["O", 0.3804, 0.348, 0.7717], ["O", 0.5261, 0.1215, 0.7], ["O", 0.4365, 0.2703, 0.8603], ["Al", 0.0395, 0.1853, 0.7181], ["O", 0.8696, 0.8866, 0.4912], ["O", 0.6162, 0.3731, 0.8088], ["Al", 0.5776, 0.1219, 0.5535], ["O", 0.1889, 0.4668, 0.6463], ["O", 0.9401, 0.4524, 0.4952], ["O", 0.1963, 0.6654, 0.8871], ["O", 0.5121, 0.2475, 0.9424], ["O", 0.0015, 0.1464, 0.7779], ["O", 0.1277, 0.479, 0.5507], ["O", 0.2085, 0.079, 0.5792], ["O", 0.6063, 0.4309, 0.8933], ["O", 0.2017, 0.2393, 0.8072], ["O", 0.1304, 0.6199, 0.4814], ["Al", 0.6124, 0.5943, 0.542], ["Al", 0.916, 0.943, 0.5508], ["Al", 0.8918, 0.4415, 0.9211], ["O", 0.6396, 0.699, 0.8881], ["Al", 0.0592, 0.7696, 0.6038], ["Al", 0.1996, 0.4113, 0.5956], ["O", 0.5277, 0.5349, 0.5007], ["O", 0.15, 0.0235, 0.6558], ["O", 0.8885, 0.3237, 0.5799], ["O", 0.3688, 0.8844, 0.5773], ["Al", 0.3564, 0.8887, 0.52], ["O", 0.6501, 0.0892, 0.6377], ["Al", 0.9427, 0.2426, 0.8225], ["O", 0.7336, 0.9708, 0.9128], ["O", 0.1083, 0.2838, 0.5899], ["O", 0.6209, 0.9794, 0.5672], ["Al", 0.7213, 0.0214, 0.8588]]}, "definitions": "The barrier for holes is the channel's valence edge less the insulator's, and that for electrons is the insulator's conduction edge less the channel's. By our own rule, the glass's valence edge passes over one filled level for every 20 anions, which in oxides usually puts it 0.2 to 0.7 eV under the highest, and with nitrogen can put it further. Its conduction edge passes over up to as many empty levels that are spread over fewer than ten atoms.", "run_times": ["r²SCAN and HSE06 on the channel's crystal in our DFT code (8 atoms): 46 s on 16 vCPUs (Intel Xeon).", "melt, quench and vibrations of the glass with PET-MAD, 6 runs (120 atoms): 1,011 to 3,952 s each on 4 vCPUs (AMD EPYC, Intel Xeon).", "r²SCAN relaxation of the glass in our DFT code, 6 runs (120 atoms): 106 to 282 s each on 16 vCPUs (AMD EPYC, Intel Xeon).", "levels of the glass in our DFT code, once with HSE06 and twice with dielectric-dependent PBE0, 6 runs (120 atoms): 231 to 403 s each on 16 vCPUs (AMD EPYC, Intel Xeon).", "melt and quench of the insulator on the channel with PET-MAD, 10 runs (253 atoms): 1,034 to 4,592 s each on 16 vCPUs (AMD EPYC).", "r²SCAN relaxation of the stack in our DFT code, 10 runs (253 atoms): 225 to 399 s each on 16 vCPUs (AMD EPYC, Intel Xeon)."]}